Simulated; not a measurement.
{"series": "Cu(111) | about 7.5 Cl atoms per nm² | another conductor", "what_changes": "that conductor, and with it the match of the lattices", "about": "These values are gathered from the members' own records, and the series may have further members that aren't given here. A pair of members is compared in the methods that have both. The methods disagree on it if two put it in opposite orders, each by more than any stated margin, and it's otherwise too close to tell if one is within that margin. Signs are counted likewise. A percentage is null where the mean size is within the margin. Agreement between methods doesn't show that they're right.", "quantities": [{"quantity": "the specific resistance at 300 K, in fΩ m²", "methods_and_checks": [{"for": ["Cu(111)", "Mo(110)", "Ru(0001)", "W(110)"], "about": "Landauer transmission at zero bias between perfect leads, by plane-wave DFT, with every method on one structure. The value is 1/G − (1/G₁ + 1/G₂)/2, where G₁ and G₂ are the ballistic conductances of the two leads alone. A join with foreign atoms is in the lowest form that was found with the conductors' faces free to rearrange, and not as a process would leave it. Leads of one conductor are aligned or twinned, so their clean join has no ordinary grain boundary and little or no resistance, whereas two conductors' has its own. Its values can differ twofold between nearly tied forms, or between repeats. This method missed its lab check. On sharp joins of 27 pairs of elemental metals, the main method differed from the resistances measured in cold, mostly sputtered multilayers by a factor of 1.8 on average, with 16 too high, and several off by over threefold. A magnet counted by a quarter of the sum of its two spins' resistances. Without the 4 pairs that mix most in those samples the mean factor was 1.6. Where two pairs' measurements differ by over 75%, it ordered them rightly 83% of the time. Through a layer of h-BN it was many orders of magnitude under the one measurement, whose transferred sheet may not have been in clean contact. We found no usable measurement for a conducting liner, a residue or a compound's join."}, {"for": ["Co(0001)"], "about": "Landauer transmission at zero bias between perfect leads, by plane-wave DFT, with every method on one structure. The value is 1/G − (1/G₁ + 1/G₂)/2, where G₁ and G₂ are the ballistic conductances of the two leads alone. In a magnet each spin's resistance is found alone, and the two are combined in parallel. A join with foreign atoms is in the lowest form that was found with the conductors' faces free to rearrange, and not as a process would leave it. Leads of one conductor are aligned or twinned, so their clean join has no ordinary grain boundary and little or no resistance, whereas two conductors' has its own. Its values can differ twofold between nearly tied forms, or between repeats. This method missed its lab check. On sharp joins of 27 pairs of elemental metals, the main method differed from the resistances measured in cold, mostly sputtered multilayers by a factor of 1.8 on average, with 16 too high, and several off by over threefold. A magnet counted by a quarter of the sum of its two spins' resistances. Without the 4 pairs that mix most in those samples the mean factor was 1.6. Where two pairs' measurements differ by over 75%, it ordered them rightly 83% of the time. Through a layer of h-BN it was many orders of magnitude under the one measurement, whose transferred sheet may not have been in clean contact. We found no usable measurement for a conducting liner, a residue or a compound's join."}], "members": [{"member": "Cu(111)", "note": "It has 7.5 per nm². From the bottom up, the repeat's layers of atoms around the Cl are 12 Cu / 12 Cu / 5 Cl / 12 Cu / 12 Cu, with 2.0, 2.2, 2.3 and 2.0 Å between their mean heights. One plane there is crossed by no bond of under 2.91 Å between the leads' atoms. Other forms, in r²SCAN: 3.44 (0.01 J/m² higher) and 3.88 (0.02 J/m² higher).", "r²SCAN": 3.69, "PBEsol": 2.92, "LAK": 4.34}, {"member": "Co(0001)"}, {"member": "Mo(110)", "note": "It has 7.8 per nm². 11:14 cells of Mo:Cu, with their closest rows 4° apart and strains of up to 1.7%. From the bottom up, the repeat's layers of atoms around the Cl are 11 Mo / 11 Mo / 7 Cu + 3 Cl / 8 Cu + 3 Cl (over 0.6 Å) / 14 Cu / 14 Cu, with 2.2, 2.1, 2.2, 2.1 and 2.1 Å between their mean heights. The plane there that the fewest bonds between the leads' atoms cross has 67% as many as in the lower crystal, counting a bond as fading from 2.77 to 3.09 Å. Other forms, in r²SCAN: 2.05 (0.00 J/m² higher) and 2.04 (0.01 J/m² higher).", "r²SCAN": 2.02, "PBEsol": 1.93, "LAK": 2.11}, {"member": "Ru(0001)", "note": "It has 6.8 per nm². 13:12 cells of Cu:Ru, with their closest rows 16° apart and strains of up to 1.4%. From the bottom up, the repeat's layers of atoms around the Cl are 13 Cu / 13 Cu / 5 Cl + 4 Cu / 12 Cu / 12 Ru, with 2.0, 2.2, 2.1 and 2.1 Å between their mean heights. The plane there that the fewest bonds between the leads' atoms cross has 27% as many as in the lower crystal, counting a bond as fading from 2.72 to 3.04 Å. Other forms, in r²SCAN: 2.73 (0.01 J/m² higher) and 2.56 (0.02 J/m² higher).", "r²SCAN": 2.7, "PBEsol": 2.48, "LAK": 2.84}, {"member": "W(110)", "note": "It has 7.0 per nm². 14:18 cells of W:Cu, with their closest rows 6° apart and strains of up to 1.3%. From the bottom up, the repeat's layers of atoms around the Cl are 14 W / 14 W / 10 Cu + 3 Cl / 10 Cu + 4 Cl / 18 Cu, with 2.2, 2.1, 2.1 and 2.2 Å between their mean heights. The plane there that the fewest bonds between the leads' atoms cross has 93% as many as in the lower crystal, counting a bond as fading from 2.82 to 3.15 Å. Other forms, in r²SCAN: 3.17 (0.01 J/m² higher) and 3.26 (0.01 J/m² higher).", "r²SCAN": 2.91, "PBEsol": 2.64, "LAK": 3.39, "PBEsol+SOC": 2.97}]}, {"quantity": "the least work of separation that was found, with the foreign atoms free to take either face, in J/m²", "methods_and_checks": ["Plane-wave DFT, at 0 K, with the other methods as single points. A join with foreign atoms is in the lowest form that was found with the conductors' faces free to rearrange, and not as a process would leave it. Leads of one conductor are aligned or twinned, so their clean join has no ordinary grain boundary and little or no resistance, whereas two conductors' has its own. Its values can differ twofold between nearly tied forms, or between repeats. The work of separation is the least that was found for a cut at the join, with the foreign atoms free to take any place on either face, so a fast crack may need more. The leads' atoms only relax after each such move, though that can rebuild a face. None comes from or goes to the bulk on parting, so the faces keep any vacancies of the join. Works of adhesion missed our lab check, on 12 similar pairs, nearly all with Cu. Clean cells at 0 K differed from the measurements, most of which were made hot, by 99% of their size on average (10 too high)."], "members": [{"member": "Cu(111)", "note": "It has 7.5 per nm². From the bottom up, the repeat's layers of atoms around the Cl are 12 Cu / 12 Cu / 5 Cl / 12 Cu / 12 Cu, with 2.0, 2.2, 2.3 and 2.0 Å between their mean heights. One plane there is crossed by no bond of under 2.91 Å between the leads' atoms. A small or negative work, as in RPBE, is unsure, since these methods have no long-range dispersion and only r²SCAN relaxed the gap. A negative one can mean that the rearranged halves lie lower, or that the faces repel at that gap in that method.", "r²SCAN": 0.26, "PBEsol": 0.26, "RPBE": -0.12}, {"member": "Co(0001)"}, {"member": "Mo(110)", "note": "It has 7.8 per nm². 11:14 cells of Mo:Cu, with their closest rows 4° apart and strains of up to 1.7%. From the bottom up, the repeat's layers of atoms around the Cl are 11 Mo / 11 Mo / 7 Cu + 3 Cl / 8 Cu + 3 Cl (over 0.6 Å) / 14 Cu / 14 Cu, with 2.2, 2.1, 2.2, 2.1 and 2.1 Å between their mean heights. The plane there that the fewest bonds between the leads' atoms cross has 67% as many as in the lower crystal, counting a bond as fading from 2.77 to 3.09 Å.", "r²SCAN": 1.1, "PBEsol": 1.25, "RPBE": 0.43}, {"member": "Ru(0001)", "note": "It has 6.8 per nm². 13:12 cells of Cu:Ru, with their closest rows 16° apart and strains of up to 1.4%. From the bottom up, the repeat's layers of atoms around the Cl are 13 Cu / 13 Cu / 5 Cl + 4 Cu / 12 Cu / 12 Ru, with 2.0, 2.2, 2.1 and 2.1 Å between their mean heights. The plane there that the fewest bonds between the leads' atoms cross has 27% as many as in the lower crystal, counting a bond as fading from 2.72 to 3.04 Å. A small or negative work, as in RPBE, is unsure, since these methods have no long-range dispersion and only r²SCAN relaxed the gap.", "r²SCAN": 0.8, "PBEsol": 0.91, "RPBE": 0.14}, {"member": "W(110)", "note": "It has 7.0 per nm². 14:18 cells of W:Cu, with their closest rows 6° apart and strains of up to 1.3%. From the bottom up, the repeat's layers of atoms around the Cl are 14 W / 14 W / 10 Cu + 3 Cl / 10 Cu + 4 Cl / 18 Cu, with 2.2, 2.1, 2.1 and 2.2 Å between their mean heights. The plane there that the fewest bonds between the leads' atoms cross has 93% as many as in the lower crystal, counting a bond as fading from 2.82 to 3.15 Å. On parting, 7 Cu of the leads moved by over 1 Å (up to 3.3), and the work includes whatever that rebuilding gains.", "r²SCAN": 0.98, "PBEsol": 1.18, "RPBE": 0.33}]}]}